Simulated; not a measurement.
{"formula": "LaAu2Sn2", "space_group": "P4/nmm", "property": "relaxed structure and formation energy", "method": {"name": "r²SCAN", "program": "our DFT code", "known_error": "On alloys and other crystals with few anions or none in our tests, it missed measured formation enthalpies by 0.05 eV per atom and volumes by 1.5% on average. Its competing phases and elements may have used one too. Put on one zero, their energies agreed within 0.13 meV per atom in nine of ten, but about one magnetic run in fifty ended in another state."}, "notes": ["A learned potential took the relaxation's first steps, and DFT finished it. No distortion of lower symmetry was looked for, except any that an order of spins or orbitals brings, so the crystal may be unstable against one.", "The values with spin–orbit coupling rest on a further run, with no atom moved. All the others leave it out. In our tests on six compounds, our DFT code and VASP differed by 0.01 eV per atom on average in the coupling's effect on the formation energy.", "The hull is built from a list of measured and predicted phases of these elements, in the same method. Most of those were relaxed by a learned potential and then loosely by DFT, which in a few left the potential's cell as it was.", "In our tests the cohesive energies of 22 transition metals missed by 0.4 eV per atom on average, and a compound carries its elements' errors in proportion.", "The states at the Fermi level are averaged over about 0.1 eV.", "A label such as Au1 counts that element's sites, in the structure's order.", "The formation energy is relative to double hcp La, fcc Au and grey Sn.", "r²SCAN puts grey tin, the reference for Sn, about 0.1 eV per atom too far below white tin, the metal (against the real difference in Mehl et al., arXiv:2010.07168). So a metal's formation energy can be about 0.1 eV too high for each Sn atom, as our fit to measured intermetallics also finds, with a wide scatter. That changes its energy above the hull only where elemental Sn is a competing phase."], "values": {"formation_energy_eV_per_atom": -0.665, "energy_above_hull_meV_per_atom": 0, "cohesive_energy_eV_per_atom": 4.12, "band_gap_eV": 0.0, "states_at_fermi_level_per_eV_per_atom": 0.4, "unenhanced_sommerfeld_coefficient_mJ_per_K2_per_mol_of_atoms": 0.93, "density_g_per_cm3": 10.45, "volume_Å3_per_atom": 24.49, "magnetic_order": "none", "formation_energy_with_spin_orbit_eV_per_atom": -0.679, "band_gap_with_spin_orbit_eV": 0.0, "states_at_fermi_level_with_spin_orbit_per_eV_per_atom": 0.39, "dimensions_of_bonding": 3, "is_polar": false, "nearest_neighbours_Å": {"Au–Sn": 2.64, "La–Sn": 3.51}, "neighbours": {"La": "8 Sn (4 at 3.51 and 4 at 3.79 Å) and 8 Au (4 at 3.51 and 4 at 3.62 Å) [1 more Sn at 4.06 Å]", "Au1": "4 Sn at 2.75 Å, 4 Au at 3.31 Å and 4 La at 3.51 Å", "Au2": "5 Sn (1 at 2.64 and 4 at 2.79 Å) and 4 La at 3.62 Å", "Sn1": "4 Au at 2.79 Å, 4 Sn at 3.31 Å and 4 La at 3.79 Å [distorted cuboctahedron]", "Sn2": "5 Au (1 at 2.64 and 4 at 2.75 Å) and 4 La at 3.51 Å [1 more La at 4.06 Å]"}, "lowest_mixture_of_other_formulas": [{"formula": "La3Au6Sn5", "space_group": "Pmmn", "share_of_atoms": 0.784, "formation_energy_eV_per_atom": -0.7, "structure_is_by_analogy": true}, {"formula": "La2Au3Sn6", "space_group": "Cmcm", "share_of_atoms": 0.176, "formation_energy_eV_per_atom": -0.574, "structure_is_by_analogy": true}, {"formula": "Au2Sn3", "space_group": "Pnma", "share_of_atoms": 0.04, "formation_energy_eV_per_atom": -0.115, "structure_is_from": "our own calculations"}], "energy_above_that_mixture_meV_per_atom": -11}, "structure": {"origin_choice": 2, "cell": {"a": 4.676, "c": 11.2}, "sites": [["La", "2c", 0.25, 0.25, 0.2338], ["Au", "2a", 0.75, 0.25, 0], ["Au", "2c", 0.25, 0.25, 0.6353], ["Sn", "2b", 0.75, 0.25, 0.5], ["Sn", "2c", 0.25, 0.25, 0.8709]], "relaxed_in": "r²SCAN", "before_relaxation": {"source": "a calculated one from the Open Quantum Materials Database", "space_group": "P4/nmm", "origin_choice": 2, "cell": {"a": 4.704, "c": 11.213}, "sites": [["La", "2c", 0.25, 0.25, 0.2386], ["Au", "2a", 0.75, 0.25, 0], ["Au", "2c", 0.25, 0.25, 0.6351], ["Sn", "2b", 0.75, 0.25, 0.5], ["Sn", "2c", 0.25, 0.25, 0.8706]]}}, "notes_on_the_results": {"notes": ["Another structure of this formula, one from our own calculations in space group P2_1/m, lies 4 meV per atom below the crystal, which counts as a tie, and has nearly the same volume.", "The relaxed crystal is itself among the listed phases, one built by analogy with a form of LaCu₂Sn₂.", "No lower state came from starting with parallel or opposed spins."]}, "run_times": {"relaxation_and_ground_state": ["The learned potential PET-MAD, first guess at the structure, which DFT may not use (10 atoms): 14 s on 4 vCPUs (Intel Xeon).", "Our DFT code, r²SCAN single point, 9 runs: from 10 s (10 atoms, 128 k-points, spin-polarised, light settings) to 44 s (20 atoms, 64 k-points, spin-polarised, light settings) on 4 vCPUs (AMD EPYC), summing to 3.2 min.", "Our DFT code, r²SCAN single point, 2 runs (20 atoms, 64 k-points, spin-polarised, light settings): 17 to 21 s each on 16 vCPUs (AMD EPYC).", "Our DFT code, r²SCAN relaxation, 2 runs (10 atoms, 5 steps): 6 s (192 k-points) and 15 s (384 k-points) on 16 vCPUs (AMD EPYC).", "Our DFT code, r²SCAN single point with band energies (10 atoms, 196 k-points, bands at 101 k-points): 10 s on 16 vCPUs (AMD EPYC).", "Our DFT code, r²SCAN single point with density of states (10 atoms, 72 k-points, 576-point k-mesh for the density of states): 19 s on 4 vCPUs (AMD EPYC).", "Our DFT code, r²SCAN+SOC single point with density of states (10 atoms, 72 k-points, 576-point k-mesh for the density of states): 18 s on 16 vCPUs (AMD EPYC).", "Together these used 38 vCPU-minutes."]}}